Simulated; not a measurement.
{"formula": "CaYNi2", "space_group": "Amm2", "property": "optical response and colour of a metal", "method": {"name": "r²SCAN", "program": "dft", "known_error": "In our tests on 21 metals, its reflectance near 633 nm missed the measured one by 4 percentage points in the median, but by 19 to 28 in copper, TiN and AuAl₂, and in an earlier test by 38 in VN."}, "notes": ["The spectrum is that of independent particles, without local fields or spin–orbit coupling. The free electrons' damping isn't calculated, but taken as 0.1 eV. The transitions between bands are smeared by 0.1 eV, and their lifetimes, which would smooth peaks and dips, are left out.", "A reflectance is a flat surface's at normal incidence, and the colour is that of its mirror reflection in daylight. They and ε are means over polarisations. The film is free-standing and has that mean ε, and the sunlight is AM1.5G. The sphere is far smaller than the wavelength, and a value for a range is a mean over photon energy. The dip is the lowest clear local minimum from 390 to 750 nm, and its place is only rough.", "The lowest plasmon is taken as the first energy at which ε₁ rises through zero with an ε₂ under 2, or under 5 if that zero is sharp. The strongest peak of energy loss can lie far higher. Over 8 eV ε₁ often grazes zero, so the plasmon can be many eV wide, and another zero could have counted. Its energy hasn't been tested against measurement."], "structure": {"cell": {"a": 3.986, "b": 3.967, "c": 10.545}, "sites": [["Ca", "2a", 0, 0, 0], ["Y", "2b", 0.5, 0, 0.2812], ["Ni", "2a", 0, 0, 0.7097], ["Ni", "2b", 0.5, 0, 0.5918]], "relaxed_in": "r²SCAN", "starting_structure": "a calculated one from the Alexandria database"}, "values": {"unscreened_plasma_energy_of_free_electrons_eV": 3.41, "least_unscreened_plasma_energy_over_polarisations_eV": 2.27, "polarisation_of_plasmon_and_onset": "along a", "lowest_plasmon_eV": 8.02, "interband_onset_eV": null, "reflectance_percent": {"450 nm": 54, "550 nm": 51, "633 nm": 54, "650 nm": 54}, "permittivity_at_633_nm": {"ε1": -2.4, "ε2": 17}, "dip_in_reflectance": {"wavelength_nm": 550, "reflectance_percent": 51}, "interband_ε2": {"0.5 eV": 47, "0.75 eV": 36, "1 eV": 27, "1.25 eV": 28, "1.5 eV": 24, "2 eV": 16, "3 eV": 12, "5 eV": 3.7}, "plasmonic_quality_−ε1/ε2_at_633_nm": 0.15, "colour_CIELAB": {"L*": 77, "a*": 1, "b*": -2, "C*": 2}, "sunlight_absorbed_by_an_opaque_piece_percent": 43, "daylight_through_a_10_nm_film_percent": 27, "width_of_hyperbolic_range_eV": 0.01, "absorption_of_a_small_sphere_in_water_um2_per_um3": {"400 to 700 nm": 18, "700 to 1350 nm": 5.8}, "mean_interband_ε2_from_800_to_2500_nm": 32}, "ground_state": {"method": "r²SCAN", "program": "dft", "energy_above_hull_meV_per_atom": 76, "magnetic_order": "none"}, "notes_on_the_results": {"notes": ["The free electrons' plasma energy is 3.41 eV (4.2 along a, 3.5 along b and 2.3 along c). The plasmon is given for light polarised along a, where the crystal conducts best. With the transitions between bands, the lowest plasmon lies at 8.02 eV, where that polarisation's ε₁ rises through zero and ε₂, with the free electrons' part, is 1.4. By axis, the lowest plasmons are: none under 8 eV along a, none under 8 eV (a zero at 0.98 eV is too damped) along b and 7.80 eV (a zero at 0.27 eV is too damped) along c.", "Up to 8 eV, the mean ε₂ of the transitions between bands has a local peak of 54 at 0.6 eV. For light polarised along a, the ε₂ of the transitions between bands is already over 1 at 0.3 eV, the lowest energy that is looked at, so no onset is given. A clear window, in which it stays under 1 just above the plasmon, is looked for only where the plasmon lies under 5 eV.", "At 633 nm, by axis, ε is −6.9 + 17i along a, 0.41 + 16i along b and −0.71 + 17i along c. Depending on the polarisation, it reflects 60% along a, 49% along b and 52% along c, a contrast of 11 points.", "The absorption of a small sphere of it in water has no strong, clear peak between 0.5 and 5 eV, but rises to 116 μm² per μm³ by 5 eV. The sphere's plasmon needs ε₁ near −3.5 and a small ε₂.", "From 0.98 eV to 1.77 eV, ε₁ is negative for one polarisation and positive for another, and that is the widest of several such stretches. But to count as hyperbolic it has to be larger in size than ε₂ in both, and no such range is 0.05 eV wide. Within that stretch it comes nearest at 1.33 eV, where ε is −4.8 + 32i along a, −0.57 + 25i along b and 4.2 + 27i along c."]}, "run_times": {"this_property": ["r²SCAN single point with independent-particle optics (4 atoms, 672 k-points, 336-point k-mesh for the optics, 74 bands, k·p interpolation between the k-points): 53 s on 4 vCPUs (AMD EPYC)."]}}